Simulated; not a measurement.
{"formula": "Ca2PdP3", "space_group": "P2_1/c", "property": "electric field gradients and quadrupole couplings", "method": {"name": "r²SCAN", "program": "dft", "known_error": "In our tests on 74 crystals, 83 quadrupole couplings of various elements lay typically 10% from the measured ones, and within 25% four times in five, though small ones can be far off."}, "notes": ["The gradients are for atoms at rest. Vzz is the tensor's principal value of largest size. A coupling is the size of eQVzz/h, for the isotope's tabulated quadrupole moment Q (Stone, IAEA, INDC(NDS)-0833, 2021). A site's number counts its element's sites in the structure's order."], "caution": "Some of these results are doubtful; see the notes after them.", "values": {"sites": {"Ca1": {"Vzz_1e21_V_per_m2": -0.91, "asymmetry": 0.8, "Vzz_axis": "at 86° to its shortest bond (to P)", "isotope": "43Ca", "quadrupole_coupling_size_MHz": 0.901, "highest_NQR_line_MHz": 0.18}, "Ca2": {"Vzz_1e21_V_per_m2": 1.17, "asymmetry": 0.79, "Vzz_axis": "at 86° to its shortest bond (to P)", "isotope": "43Ca", "quadrupole_coupling_size_MHz": 1.15, "highest_NQR_line_MHz": 0.231}, "Pd": {"Vzz_1e21_V_per_m2": null}, "P1": {"Vzz_1e21_V_per_m2": 8.67, "asymmetry": 0.23}, "P2": {"Vzz_1e21_V_per_m2": 6.47, "asymmetry": 0.28}, "P3": {"Vzz_1e21_V_per_m2": 4.17, "asymmetry": 0.57}}}, "structure": {"cell": {"a": 5.989, "b": 6.849, "c": 11.848, "beta": 95.31}, "sites": [["Ca", "4e", 0.128, 0.2292, 0.1724], ["Ca", "4e", 0.3543, 0.751, 0.562], ["Pd", "4e", 0.3628, 0.5741, 0.3165], ["P", "4e", 0.1418, 0.1265, 0.9228], ["P", "4e", 0.1748, 0.055, 0.4087], ["P", "4e", 0.4113, 0.5857, 0.806]], "relaxed_in": "r²SCAN", "starting_structure": "a guess, made by putting other elements into another crystal's structure, and relaxing or resizing it with learned potentials"}, "ground_state": {"method": "r²SCAN", "program": "dft", "energy_above_hull_meV_per_atom": 59, "magnetic_order": "none"}, "notes_on_the_results": {"notes": ["In 10²¹ V/m², Vzz comes out as +14.3 (asymmetry 0.30) at Pd. That isn't given as a value, since it's what is left of large parts that cancel, on which our codes have disagreed.", "At P1, P2 and P3, a coarser mesh of k-points may change the gradient by up to a quarter, or by 0.04 × 10²¹ V/m² where it is small."]}, "run_times": {"this_property": ["r²SCAN single point with electric field gradients, 2 runs (24 atoms): 52 s (180 k-points) and 73 s (384 k-points) on 16 vCPUs (Intel Xeon)."]}}